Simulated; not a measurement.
{"formula": "TeSe2", "space_group": "R-3m", "property": "Bader charges", "method": {"name": "r²SCAN+rVV10, with Bader's analysis of the density", "program": "our DFT code", "known_error": "In our tests on over 100 crystals, our DFT code's and VASP's mean charges of an element differed by 0.01 e in the median, and by about 0.3 e at most, in perchlorates, where our DFT code's match a calculation with all the electrons."}, "notes": ["A Bader charge is not an oxidation state: in a salt it's usually smaller, and in an alloy it also counts how the atoms share the space.", "Our own script averages the atoms' charges, and gives any maximum of the density on a bond between two like atoms of a non-metal or metalloid to those atoms.", "The values leave out spin–orbit coupling.", "The remaining notes are on the crystal's structure and ground state.", "The ground state's two gaps alone don't show whether spin–orbit coupling has inverted the bands.", "With spin–orbit coupling a gap in r²SCAN+rVV10 is usually too narrow, unless the bands are inverted, so it needn't be nearer the real one than the gap without."], "caution": "The crystal's structure or ground state is in some doubt; see the notes after the results.", "values": {"mean_charges_e": {"Te": 0.88, "Se": -0.44}, "mean_basin_volumes_Å3": {"Te": 22.2, "Se": 30.4}}, "structure": {"cell": {"a": 3.937, "c": 37.108}, "sites": [["Te", "3a", 0, 0, 0], ["Te", "3b", 0, 0, 0.5], ["Se", "6c", 0, 0, 0.1217], ["Se", "6c", 0, 0, 0.2884]], "relaxed_in": "r²SCAN+rVV10", "starting_structure": "a calculated one from the Alexandria database"}, "ground_state": {"method": "r²SCAN+rVV10", "program": "our DFT code", "energy_above_hull_meV_per_atom": 14, "magnetic_order": "none"}, "notes_on_the_results": {"notes": ["The remaining notes are on the crystal's structure and ground state.", "The crystal's relaxation began in space group C2/m with 6 atoms in the primitive cell, and ended within 0.03 Å of the higher symmetry of space group R-3m.", "The crystal lies 14 meV per atom above another structure of this formula, one from the Materials Project in space group C2, whose strongest bonds, judged by their lengths, form chains.", "In r²SCAN+rVV10, a gap as narrow as this crystal's is often half the real one, or less."]}, "run_times": {"this_property": ["Our DFT code, r²SCAN+rVV10 single point with Bader charges (6 atoms, 240 k-points): 11 s on 4 vCPUs (AMD EPYC)."]}}